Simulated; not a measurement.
{"formula": "U2(C2O4)F6·2H2O", "space_group": "C2/c", "property": "orbital make-up of the electronic states", "method": {"name": "r²SCAN+U (U = 1 eV on uranium), with Löwdin's projections of the states", "program": "dft", "known_error": "We haven't tested it with a U on an f shell, and without a U another choice of orbitals often changes a share by 10 to 60% of itself, and typically moves a centre by 0.1 eV, or by 0.3 for an early metal's d and 0.7 for a metal's p."}, "notes": ["The DFT code projects the states on free atoms' orbitals, made orthogonal by Löwdin's method, and our own script averages over energy, so counts and shares are approximate.", "A shell's centre is the mean energy of the middle 80% of its filled states, over all its element's atoms, and its marks are the means around their 10% and 90% points. Its count includes its share of the bonds, so a formally empty shell has one too.", "Energies are from the valence-band top, and states are counted down to −12 eV. A shell may have gaps between its marks, so its centre is a mean and needn't be a level. Weight in a distant band can pull a mark far out, and the centre too.", "The U lowers the filled states of the shell that it acts on and raises the empty ones, so these figures depend on its size.", "In reality the 5f states of U are much changed by spin–orbit coupling and by correlation, which are left out, so their figures are only a rough guide.", "The shares of the highest filled and the lowest empty state are means over any states that are degenerate with them. Those within 0.3 eV can differ, since a flatter band nearby can outweigh that state.", "The rest of the states lies in shells that aren't named, such as most elements' outer s, or in no orbital, as between the atoms. Most metals' empty p shells aren't projected on, so their neighbours' counts and shares take in part of that weight.", "The d shell of U is wide enough to take in part of the neighbours' states, so its weight in the filled states can be too high.", "The remaining notes are on the crystal's structure and ground state.", "The ground state's moments on uranium are the spins alone, without the orbital moments that spin–orbit coupling brings. The real moments on uranium, and their order, may be quite different, or they may vanish.", "In our tests on UO₂, CeO₂ and CeF₃, the gap in r²SCAN+U was about 1 to 3 eV too narrow (against the measured gaps in Chen and Kaltsoyannis, J. Phys. Chem. C 126, 11426, 2022; Lukens et al., Chemical Science, 2023; and Itoh et al., Journal of Luminescence, 2009).", "With spin–orbit coupling a gap in r²SCAN+U is usually too narrow, so it needn't be nearer the real one than the gap without.", "r²SCAN+U can choose the wrong magnetic order, or give one to a crystal that really has none."], "caution": "Some of these results are doubtful; see the notes after them.", "structure": {"cell": {"a": 17.409, "b": 6.053, "c": 8.625, "beta": 96.3}, "sites": [["U", "8f", 0.173, 0.1159, 0.1285], ["H", "8f", 0.0862, 0.4492, 0.6907], ["H", "8f", 0.1343, 0.4784, 0.3448], ["C", "8f", 0.0038, 0.114, 0.5401], ["O", "8f", 0.0522, 0.2419, 0.9826], ["O", "8f", 0.0666, 0.152, 0.6233], ["O", "8f", 0.1085, 0.4217, 0.2467], ["F", "8f", 0.1557, 0.0473, 0.39], ["F", "8f", 0.2023, 0.4079, 0.9805], ["F", "8f", 0.2327, 0.205, 0.7092]], "relaxed_in": "r²SCAN+U (U = 1 eV on uranium)", "starting_structure": "a measured one from the Crystallography Open Database"}, "values": {"filled_shells": {"U 6d": {"electrons_per_atom": 1.2, "centre_eV": -5.46, "lower_mark_eV": -7.5, "upper_mark_eV": -3.3}, "U 5f": {"electrons_per_atom": 2.5, "centre_eV": -0.85, "lower_mark_eV": -4.8, "upper_mark_eV": 0.0}, "H 1s": {"electrons_per_atom": 0.3, "centre_eV": -7.78, "lower_mark_eV": -8.6, "upper_mark_eV": -5.1}, "C 2p": {"electrons_per_atom": 1.8, "centre_eV": -7.19, "lower_mark_eV": -11.4, "upper_mark_eV": -3.5}, "O 2p": {"electrons_per_atom": 4.7, "centre_eV": -4.37, "lower_mark_eV": -8.2, "upper_mark_eV": -1.8}, "F 2p": {"electrons_per_atom": 5.5, "centre_eV": -4.41, "lower_mark_eV": -5.8, "upper_mark_eV": -3.4}}, "shares_within_0.3_eV_of_the_valence_band_top_percent": {"U 5f": 91, "F 2p": 4, "O 2p": 4, "the rest": 1}, "shares_within_0.3_eV_of_the_conduction_band_bottom_percent": {"U 5f": 93, "F 2p": 3, "U 6d": 2, "O 2p": 1, "the rest": 1}, "shares_of_the_highest_filled_state_percent": {"U 5f": 88, "F 2p": 6, "O 2p": 4, "the rest": 1}, "shares_of_the_lowest_empty_state_percent": {"U 5f": 92, "F 2p": 3, "U 6d": 2, "O 2p": 1, "C 2p": 1, "the rest": 1}}, "ground_state": {"method": "r²SCAN+U", "program": "dft", "energy_above_hull_meV_per_atom": 4, "magnetic_order": "antiferromagnetic", "kind_of_order_is_decided_in_this_method": false}, "notes_on_the_results": {"notes": ["What a shell has below the lowest energy that is counted, as in the 2s bands of N, O and F, is left out, so its count can be short. That limit may run through a band here, so the marks and centres of C 2p may depend on it.", "The remaining notes are on the crystal's structure and ground state.", "The magnetic order is undecided, since the lowest states are too close to rank with confidence.", "The gap depends on the order: in r²SCAN+U and on the same k-points, another state, with a net moment of 1.0 μB per formula unit, has a gap that is 0.14 eV narrower.", "The electrons with a U may settle in several states, and this is the lowest that a search found in this cell."]}, "run_times": {"this_property": ["r²SCAN+U single point with density of states (40 atoms, 75 k-points, 700-point k-mesh for the density of states, spin-polarised): 8.4 min on 16 vCPUs (AMD EPYC)."]}}